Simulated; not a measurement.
{"formula": "NiCu4Zn5", "space_group": "P4/mmm", "property": "orbital make-up of the electronic states", "method": {"name": "r²SCAN, with Löwdin's projections of the states", "program": "our DFT code", "known_error": "In our tests on 61 crystals, our DFT code and VASP agreed within 0.05 eV on a centre and 1 point on a share nine times in ten, but another choice of orbitals often changes a share by 10 to 60% of itself, and typically moves a centre by 0.1 eV, or by 0.3 for an early metal's d and 0.7 for a metal's p."}, "notes": ["Our DFT code projects the states on free atoms' orbitals, made orthogonal by Löwdin's method, and our own script averages over energy, so counts and shares are approximate.", "A shell's centre is the mean energy of the middle 80% of its filled states, over all its element's atoms, and its marks are the means around their 10% and 90% points. Its count includes its share of the bonds, so a formally empty shell has one too.", "In our tests against measurement (in arXiv:1505.05245 and arXiv:2007.11150), r²SCAN put the d states of Zn and Cd 1.6 to 3.2 eV too high.", "Energies are from the Fermi level, and states are counted down to −12 eV, or −17 for Zn 3d. A shell may have gaps between its marks, so its centre is a mean and needn't be a level. Weight in a distant band can pull a mark far out, and the centre too.", "Densities of states are of both spins, and are converged to about 5%, except beside narrow peaks and in dips. Those at the Fermi level are averaged over about 0.1 eV, so beside a steep edge they take in its tail."], "caution": "Some of these results are doubtful; see the notes after them.", "values": {"filled_shells": {"Ni 3d": {"electrons_per_atom": 9.1, "centre_eV": -1.79, "lower_mark_eV": -3.4, "upper_mark_eV": -0.9}, "Cu 3d": {"electrons_per_atom": 9.8, "centre_eV": -3.43, "lower_mark_eV": -4.6, "upper_mark_eV": -2.6}, "Zn 3d": {"electrons_per_atom": 10.0, "centre_eV": -7.69, "lower_mark_eV": -8.1, "upper_mark_eV": -7.0}}, "states_at_the_fermi_level_per_eV_per_atom": 0.31, "mean_states_per_eV_per_atom_in_ranges_from_the_fermi_level": {"−1.5 to 0 eV": 0.51, "−0.3 to 0 eV": 0.33, "0 to 0.3 eV": 0.29, "0 to 1.5 eV": 0.23}, "shares_at_the_fermi_level_percent": {"Ni 3d": 25, "Cu 3d": 9, "Zn 3d": 1, "the rest": 64}, "states_at_the_fermi_level_per_eV_per_atom_of_its_element": {"Ni 3d": 0.8, "Cu 3d": 0.069, "Zn 3d": 0.008}}, "structure": {"cell": {"a": 2.836, "c": 15.25}, "sites": [["Ni", "1a", 0, 0, 0], ["Cu", "2g", 0, 0, 0.1959], ["Cu", "2g", 0, 0, 0.3992], ["Zn", "1d", 0.5, 0.5, 0.5], ["Zn", "2h", 0.5, 0.5, 0.0946], ["Zn", "2h", 0.5, 0.5, 0.2976]], "relaxed_in": "r²SCAN", "starting_structure": "a calculated one from the Alexandria database"}, "ground_state": {"method": "r²SCAN", "program": "our DFT code", "energy_above_hull_meV_per_atom": 6, "magnetic_order": "none"}, "notes_on_the_results": {"notes": ["Within 1.5 eV of the Fermi level the density of states, per eV and atom and averaged over about 0.1 eV, is highest (1.17) at −1.40 eV. It stays above half of that from −2.38 to −1.12 eV, which reaches beyond those 1.5 eV. Within 1.5 eV of the Fermi level it is lowest (0.16) at the upper end of that range.", "The rest of the states lies in shells that aren't named, such as most elements' outer s, or in no orbital, as between the atoms. At the Fermi level it is so large that the named shells are a poor description. Most metals' empty p shells aren't projected on, so their neighbours' counts and shares take in part of that weight."]}, "run_times": {"this_property": ["Our DFT code, r²SCAN single point with density of states (10 atoms, 432 k-points, 2,645-point k-mesh for the density of states): 21 s on 16 vCPUs (Intel Xeon)."]}}